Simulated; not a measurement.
{"formula": "ScTaSi2O8", "space_group": "I-4m2", "property": "band gap", "method": {"name": "HSE06, without phonons or spin–orbit coupling, but for the values that name the coupling", "program": "dft"}, "notes": ["The change that spin–orbit coupling makes to the gap is from HSE06 made self-consistent with it.", "Coordinates of k are in the reciprocal axes of the conventional cell."], "structure": {"cell": {"a": 6.485, "c": 5.909}, "sites": [["Sc", "2a", 0, 0, 0], ["Ta", "2c", 0, 0.5, 0.25], ["Si", "2b", 0, 0, 0.5], ["Si", "2d", 0, 0.5, 0.75], ["O", "8i", 0.1928, 0, 0.6751], ["O", "8i", 0.3187, 0, 0.0613]], "relaxed_in": "r²SCAN", "starting_structure": "a calculated one from the Alexandria database"}, "values": {"band_gap_eV": 5.35, "gap_type": "indirect", "valence_top_at": "Γ", "conduction_bottom_at": "zone-boundary point k = (0.5, 0.5, 0)", "least_direct_gap_eV": 5.65, "least_direct_gap_at": "Γ", "band_gap_with_spin_orbit_eV": 5.34, "least_direct_gap_with_spin_orbit_eV": 5.62}, "ground_state": {"method": "r²SCAN", "program": "dft", "energy_above_hull_meV_per_atom": 35, "band_gap_eV": 4.16, "band_gap_with_spin_orbit_eV": 4.15, "magnetic_order": "none"}, "notes_on_the_results": {"on_the_method": {"known_error": "In our tests on 35 oxides of early transition metals to which it gave over 4 eV, HSE06's gap was always wider than the measured one, mostly an edge of absorption, by 1.0 eV on average."}}, "run_times": {"this_property": ["HSE06 single point with band energies, 2 runs (12 atoms): 8 s (3×3×3 k-mesh, bands at 1 k-point) and 11 s (45 k-points, bands at 5 k-points) on 16 vCPUs (AMD EPYC).", "HSE06+SOC single point with band energies (12 atoms, 3×3×3 k-mesh, bands at 1 k-point): 28 s on 16 vCPUs (AMD EPYC).", "Together these used 13 vCPU-minutes."]}}